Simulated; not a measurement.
{"material": "amorphous SiO₂/largely crystalline HfO₂ with an oxide layer of 75% Lu and 25% V", "family": "dipole layers between amorphous silica and largely crystalline hafnia", "design": {"dopant": "Lu", "codopant": "V", "share": 25}, "added_cations_1e14_per_cm2": {"Lu": 5.44, "V": 1.81}, "method": "Learned potentials made this structure. NEP89 quenched the two films, and PET-MAD relaxed them, and then, with every mass set to 25 u, melted the middle of the stack at 5000 K, held it at 3200 K for 4.5 ps, cooled it to 1400 K in 9 ps and then to 100 K, and relaxed it. r²SCAN at 500 eV (PAW, Γ point, dipole correction) then relaxed it for up to 12 steps, towards 0.12 eV/Å. Atoms tagged 0 stayed where the potentials put them, and those tagged 2 moved as one body. The undoped stacks' and crystalline oxides' values were calculated beforehand in the DFT code, with the same PAW files. A threshold shift is the vacuum step of a blank, which is the same stack with a layer of HfO₂, less this stack's.", "check_against_measurements": "This method missed its check: for six elements, differences between mean shifts were 0.32 V off, where 0.25 was allowed and predicting no change gives 0.44. That supports a large change's direction, and not its size. The other quantities are unchecked. No measured shift was compared for Lu. No measured shift was compared for V.", "limits": "There is no silicon channel, gate metal or fixed charge, and the layer was put at the interface by hand. The potentials have no explicit long-range electrostatics. PET-MAD's energies favour large dipoles more than r²SCAN's do, so it probably exaggerates differences between layers. The slab's free faces can set its gap. The melt's height is fixed by an assumed volume for each oxide, which the added thickness mostly repeats.", "note": "This is one small glass. Its step scatters from glass to glass by 0.6 to 1.2 V, depending on the layer, so only the mean of many is a prediction. A state's shares are as the DFT code divides it among the atoms, and another division would give other shares.", "zero_of_the_shifts": "The blank only adds HfO₂ to HfO₂, which should shift nothing, yet its vacuum step lies 0.26 ± 0.05 V from that of the stack with no layer, for an unknown cause. So the zero of these shifts is unsure by about that much, and those from the blank were mostly more negative than the measured ones. This layer's mean shift is negative from the blank and positive from the stack with no layer, so the calculation doesn't show which way it moves a threshold.", "threshold_shift_of_all_cells_V": {"mean": -0.107, "standard_error": 0.081, "cells": 127, "mean_from_the_stack_with_no_layer": 0.166}, "r2SCAN": {"vacuum_step_hafnia_less_silica_eV": -2.161, "slab_gap_eV": 2.202, "highest_filled_state_shares": {"O": 0.91, "Si": 0.02, "Hf": 0.0, "V": 0.0, "Lu": 0.07}, "lowest_empty_state_shares": {"O": 0.28, "Si": 0.0, "Hf": 0.02, "V": 0.67, "Lu": 0.02}, "threshold_shift_V": 0.458, "largest_force_left_eV_per_angstrom": 0.071, "dopants": {"Lu": {"effective_coordination_number": 4.95, "oxygen_bond_angstrom": 2.188, "share_of_its_oxygens_on_Si": 0.56, "share_of_its_oxygens_on_Hf": 0.48}, "V": {"effective_coordination_number": 3.61, "oxygen_bond_angstrom": 1.698, "share_of_its_oxygens_on_Si": 0.0, "share_of_its_oxygens_on_Hf": 0.62}}, "Si_O_Si_bridges": 41, "oxygens_on_one_Si": 14, "O_O_bonds": 0}, "structure_from_the_learned_potentials": {"cell_angstrom": [10.5, 10.5, 29.0], "elements": "O O O O O Si Si Si Si O Si Si O O O O O O O O Si Si O O Si Si O O O O Si O O Si Si O O Si O O Si Si Si Si O Si O O O O O O Si Si O O O Si O O O O O Si O O O O O Si O O Hf O Hf Hf Hf Hf O O O O O O O O O O O Hf O O O O O O O O O O O O O O Hf Hf Hf O O O O O Hf Hf Hf O O O O O Hf Hf Hf Hf Hf Hf O Hf O Hf Hf O O O O O Hf Hf O O Hf O O O O O O O V O Lu O O O O Lu O V O Lu O Lu O O Lu Lu", "tags": "0110100111100100111001010110001111000011111110111000011100000000001110012211112111212112212221211212122112122121212112121221222211221111212221121111111111111111111111", "positions_angstrom": [[1.5, 6.109, 8.44], [9.153, 4.69, 15.076], [5.103, 3.083, 16.505], [9.453, 1.032, 5.113], [1.734, 7.994, 11.557], [4.208, 8.184, 6.119], [9.647, 2.476, 5.908], [0.722, 7.212, 12.588], [2.637, 8.309, 10.267], [3.716, 9.528, 10.46], [7.192, 4.621, 9.482], [3.072, 6.487, 8.307], [7.533, 4.379, 7.81], [8.003, 3.705, 12.692], [8.498, 3.562, 5.495], [2.8, 2.696, 7.433], [2.192, 1.521, 9.676], [10.073, 2.633, 13.609], [0.931, 3.783, 16.113], [9.347, 2.106, 7.472], [7.524, 4.675, 6.223], [10.278, 4.971, 16.196], [7.769, 8.031, 7.552], [3.142, 3.906, 10.422], [6.704, 9.218, 7.582], [0.528, 7.408, 8.616], [9.681, 6.874, 12.098], [3.265, 4.152, 5.348], [8.193, 6.123, 5.839], [9.105, 8.671, 5.312], [2.016, 2.756, 10.752], [4.107, 5.499, 12.318], [8.904, 0.445, 9.663], [7.835, 10.289, 10.811], [9.963, 10.041, 5.625], [0.976, 9.902, 5.105], [5.645, 8.907, 6.397], [2.952, 1.328, 8.297], [7.793, 3.274, 10.082], [2.17, 2.041, 12.188], [8.775, 7.206, 10.771], [2.995, 5.452, 13.513], [8.772, 3.453, 14.083], [4.534, 4.374, 11.132], [9.928, 7.49, 9.732], [2.338, 2.895, 5.876], [7.638, 2.496, 14.796], [3.479, 6.971, 9.817], [7.884, 5.994, 10.163], [3.351, 7.867, 7.472], [0.69, 3.065, 5.744], [9.98, 10.101, 7.247], [4.397, 5.188, 5.986], [4.987, 10.184, 9.683], [5.83, 9.039, 8.925], [5.616, 4.824, 9.961], [5.934, 4.643, 5.783], [2.359, 10.478, 5.72], [3.961, 5.355, 7.555], [3.424, 9.337, 5.299], [2.252, 0.192, 7.353], [2.692, 1.472, 5.126], [4.458, 0.77, 8.561], [8.807, 7.499, 6.445], [10.143, 7.243, 7.308], [4.354, 6.725, 5.372], [1.538, 8.613, 9.079], [1.502, 5.796, 12.928], [5.118, 3.115, 11.908], [9.003, 0.622, 8.029], [7.481, 0.161, 7.599], [3.156, 6.283, 14.965], [3.952, 4.978, 23.466], [5.102, 3.227, 23.89], [5.407, 10.018, 18.61], [6.507, 1.567, 16.106], [0.349, 6.706, 18.44], [8.196, 8.493, 19.757], [10.352, 3.237, 23.895], [1.538, 10.135, 20.184], [4.099, 6.708, 20.125], [4.706, 1.437, 18.648], [2.66, 3.235, 23.841], [1.747, 5.085, 18.208], [5.422, 4.979, 22.077], [1.626, 3.226, 20.218], [0.196, 9.783, 16.258], [5.421, 8.48, 22.074], [10.348, 10.236, 23.889], [2.873, 8.411, 19.762], [7.906, 10.234, 23.84], [7.948, 8.484, 21.883], [5.423, 1.482, 22.072], [3.52, 9.159, 14.757], [2.657, 10.232, 23.837], [6.199, 0.246, 10.688], [9.701, 1.387, 18.157], [2.701, 1.487, 21.882], [1.806, 1.338, 18.246], [2.699, 8.486, 21.877], [6.836, 10.291, 20.098], [5.099, 10.231, 23.887], [5.096, 6.729, 23.889], [9.351, 3.285, 19.87], [8.199, 4.929, 19.767], [1.287, 10.237, 22.364], [3.053, 1.483, 19.814], [7.95, 4.983, 21.885], [10.348, 6.733, 23.89], [9.653, 4.932, 17.752], [7.905, 6.737, 23.84], [4.094, 3.361, 19.949], [6.54, 3.231, 22.365], [8.284, 1.525, 19.676], [1.29, 3.237, 22.366], [8.658, 8.056, 15.33], [6.824, 6.75, 20.28], [7.952, 1.486, 21.884], [4.314, 5.147, 18.071], [7.909, 3.234, 23.842], [5.555, 3.355, 18.514], [3.95, 8.48, 23.463], [9.2, 8.484, 23.468], [2.948, 5.0, 19.817], [6.536, 6.73, 22.365], [9.203, 4.983, 23.469], [2.656, 6.736, 23.833], [3.955, 1.48, 23.465], [6.836, 3.239, 20.225], [0.386, 10.284, 18.457], [6.538, 10.232, 22.364], [0.171, 8.486, 22.078], [5.107, 0.004, 16.596], [6.786, 8.39, 18.298], [1.566, 8.376, 18.11], [4.271, 8.333, 18.201], [9.204, 1.486, 23.469], [5.547, 6.735, 18.699], [0.173, 1.489, 22.078], [2.701, 4.981, 21.88], [1.285, 6.735, 22.362], [9.328, 6.67, 19.797], [2.758, 1.127, 15.363], [0.171, 4.985, 22.076], [9.356, 10.189, 19.913], [7.834, 10.467, 16.26], [4.03, 10.072, 20.07], [1.512, 6.745, 20.189], [9.011, 9.208, 16.347], [5.39, 0.964, 14.261], [0.455, 3.111, 18.404], [7.11, 1.954, 18.004], [8.226, 0.758, 12.037], [0.552, 3.362, 10.577], [6.827, 5.081, 18.31], [1.74, 8.121, 15.557], [9.462, 8.475, 18.031], [4.096, 0.15, 15.154], [7.995, 8.675, 10.947], [1.598, 2.396, 14.074], [2.99, 3.957, 14.193], [3.167, 4.512, 16.289], [0.463, 6.454, 16.296], [0.678, 8.134, 13.877], [6.526, 1.994, 12.699], [9.312, 2.609, 11.274]]}, "structure_after_r2SCAN": {"cell_angstrom": [10.5, 10.5, 29.0], "elements": "O O O O O Si Si Si Si O Si Si O O O O O O O O Si Si O O Si Si O O O O Si O O Si Si O O Si O O Si Si Si Si O Si O O O O O O Si Si O O O Si O O O O O Si O O O O O Si O O Hf O Hf Hf Hf Hf O O O O O O O O O O O Hf O O O O O O O O O O O O O O Hf Hf Hf O O O O O Hf Hf Hf O O O O O Hf Hf Hf Hf Hf Hf O Hf O Hf Hf O O O O O Hf Hf O O Hf O O O O O O O V O Lu O O O O Lu O V O Lu O Lu O O Lu Lu", "tags": "0110100111100100111001010110001111000011111110111000011100000000001110012211112111212112212221211212122112122121212112121221222211221111212221121111111111111111111111", "positions_angstrom": [[1.5, 6.109, 8.44], [9.224, 4.496, 15.065], [5.193, 2.765, 16.522], [9.453, 1.032, 5.113], [1.784, 7.958, 11.582], [4.208, 8.184, 6.119], [9.647, 2.476, 5.908], [0.806, 7.118, 12.59], [2.659, 8.293, 10.275], [3.735, 9.519, 10.473], [7.233, 4.574, 9.485], [3.072, 6.487, 8.307], [7.533, 4.379, 7.81], [7.982, 3.535, 12.733], [8.498, 3.562, 5.495], [2.8, 2.696, 7.433], [2.177, 1.508, 9.666], [10.11, 2.481, 13.563], [0.979, 3.484, 16.105], [9.347, 2.106, 7.472], [7.524, 4.675, 6.223], [10.349, 4.697, 16.195], [7.769, 8.031, 7.552], [3.158, 3.887, 10.413], [6.704, 9.218, 7.582], [0.533, 7.412, 8.614], [9.765, 6.812, 12.084], [3.265, 4.152, 5.348], [8.193, 6.123, 5.839], [9.105, 8.671, 5.312], [2.009, 2.757, 10.719], [4.191, 5.347, 12.369], [8.917, 0.407, 9.666], [7.865, 10.218, 10.813], [9.963, 10.041, 5.625], [0.976, 9.902, 5.105], [5.645, 8.907, 6.397], [2.952, 1.328, 8.297], [7.835, 3.218, 10.071], [2.139, 2.016, 12.146], [8.819, 7.156, 10.78], [3.048, 5.279, 13.528], [8.801, 3.256, 14.086], [4.574, 4.267, 11.129], [9.928, 7.525, 9.725], [2.338, 2.895, 5.876], [7.746, 2.272, 14.863], [3.5, 6.958, 9.816], [7.941, 5.931, 10.18], [3.351, 7.867, 7.472], [0.69, 3.065, 5.744], [9.98, 10.101, 7.247], [4.397, 5.188, 5.986], [4.994, 10.182, 9.682], [5.836, 9.037, 8.928], [5.662, 4.759, 9.991], [5.934, 4.643, 5.783], [2.359, 10.478, 5.72], [3.961, 5.355, 7.555], [3.424, 9.337, 5.299], [2.252, 0.192, 7.353], [2.692, 1.472, 5.126], [4.458, 0.77, 8.561], [8.807, 7.499, 6.445], [10.143, 7.243, 7.308], [4.354, 6.725, 5.372], [1.552, 8.607, 9.101], [1.589, 5.693, 12.912], [5.102, 2.946, 11.849], [9.003, 0.622, 8.029], [7.481, 0.161, 7.599], [3.215, 6.065, 15.007], [4.01, 4.635, 23.499], [5.16, 2.884, 23.924], [5.456, 9.719, 18.622], [6.603, 1.262, 16.088], [0.408, 6.388, 18.465], [8.245, 8.163, 19.778], [10.41, 2.894, 23.928], [1.595, 9.804, 20.221], [4.159, 6.379, 20.153], [4.692, 1.116, 18.665], [2.718, 2.892, 23.875], [1.804, 4.755, 18.228], [5.48, 4.635, 22.11], [1.671, 2.895, 20.241], [0.284, 9.491, 16.321], [5.479, 8.137, 22.107], [10.406, 9.893, 23.923], [2.938, 8.091, 19.792], [7.965, 9.891, 23.873], [8.007, 8.141, 21.916], [5.481, 1.138, 22.105], [3.606, 8.901, 14.729], [2.715, 9.888, 23.87], [6.228, 0.216, 10.699], [9.728, 1.053, 18.187], [2.759, 1.144, 21.915], [1.836, 1.006, 18.277], [2.757, 8.142, 21.911], [6.883, 9.961, 20.132], [5.157, 9.887, 23.92], [5.155, 6.385, 23.922], [9.395, 2.963, 19.871], [8.245, 4.6, 19.807], [1.345, 9.894, 22.397], [3.082, 1.155, 19.847], [8.008, 4.64, 21.918], [10.406, 6.39, 23.924], [9.72, 4.633, 17.74], [7.963, 6.394, 23.873], [4.148, 3.038, 19.987], [6.599, 2.888, 22.398], [8.32, 1.188, 19.706], [1.349, 2.894, 22.399], [8.8, 7.754, 15.316], [6.877, 6.418, 20.31], [8.01, 1.143, 21.917], [4.368, 4.818, 18.099], [7.967, 2.891, 23.875], [5.595, 3.002, 18.536], [4.008, 8.136, 23.496], [9.258, 8.14, 23.501], [3.001, 4.67, 19.843], [6.595, 6.387, 22.399], [9.261, 4.64, 23.502], [2.714, 6.392, 23.866], [4.013, 1.137, 23.499], [6.889, 2.881, 20.251], [0.429, 9.962, 18.497], [6.596, 9.889, 22.398], [0.23, 8.142, 22.111], [5.152, -0.276, 16.594], [6.839, 8.071, 18.328], [1.626, 8.056, 18.147], [4.327, 8.021, 18.231], [9.262, 1.143, 23.502], [5.604, 6.409, 18.726], [0.231, 1.146, 22.112], [2.759, 4.637, 21.913], [1.344, 6.391, 22.395], [9.38, 6.335, 19.811], [2.857, 0.896, 15.322], [0.229, 4.641, 22.109], [9.41, 9.849, 19.958], [7.905, 10.139, 16.233], [4.092, 9.748, 20.098], [1.566, 6.41, 20.217], [9.1, 8.904, 16.349], [5.502, 0.69, 14.249], [0.497, 2.785, 18.408], [7.111, 1.534, 18.044], [8.273, 0.65, 12.06], [0.552, 3.382, 10.54], [6.877, 4.733, 18.359], [1.84, 7.866, 15.605], [9.507, 8.153, 18.046], [4.182, -0.109, 15.13], [8.001, 8.608, 10.975], [1.626, 2.174, 14.065], [3.003, 3.772, 14.192], [3.217, 4.259, 16.298], [0.575, 6.159, 16.316], [0.783, 7.982, 13.926], [6.524, 1.843, 12.669], [9.355, 2.517, 11.25]]}, "run_times": ["melt and quench of 2 cells with the learned potential PET-MAD, 64 runs (166 atoms): 2,154 to 5,784 s each on 4 vCPUs (AMD EPYC, Intel Xeon).", "r²SCAN relaxation, 128 runs (166 atoms): 105 to 1,331 s each on 16 vCPUs (AMD EPYC, Intel Xeon).", "HSE06 single point, 4 runs (166 atoms): 448 to 877 s each on 16 vCPUs (AMD EPYC, Intel Xeon)."]}